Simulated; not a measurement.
{"formula": "C12H24S4", "space_group": "P2_1", "property": "refractive index and optical absorption", "method": {"name": "r²SCAN+rVV10 by independent particles, moved to HSE06's gap, without excitons, local fields, phonons or spin–orbit coupling", "program": "dft", "known_error": "In our tests on three crystals of molecules or rare-gas atoms the refractive index was 6 to 9% too high, partly because their relaxed cells are denser than the measured ones."}, "notes": ["The onsets rest on HSE06's gap, which is too narrow in such crystals, and leave out excitons, which lower a real edge and so take back much of that error, or reverse it. In our two tests, that gap lay 0.3 and 0.4 eV above the measured edge of absorption.", "Coordinates of k are in the reciprocal axes of the conventional cell.", "The remaining notes are on the crystal's structure and ground state.", "In a crystal of molecules, the gap in r²SCAN+rVV10 was typically 35 to 45% narrower than by G₀W₀ in our tests."], "values": {"refractive_index_at_long_wavelengths": 1.71, "electronic_permittivity": 2.91, "refractive_index_at_589_nm": 1.73, "refractive_index_at_589_nm_by_polarisation": {"at 20° from a": 1.7, "along b": 1.72, "at 14° from c": 1.76}, "birefringence_at_long_wavelengths": 0.054, "birefringence_at_589_nm": 0.057, "abbe_number": 47, "onset_of_direct_absorption_at_1_per_μm_eV": 5.47, "onset_above_band_gap_eV": 0.06, "onset_of_direct_absorption_at_10_per_μm_eV": 6.66, "direct_absorption_at_589_nm_per_μm": 0, "efficiency_of_an_ideal_solar_cell_0.5_μm_thick_by_direct_absorption_percent": 0.0}, "structure": {"cell": {"a": 5.362, "b": 7.917, "c": 17.527, "beta": 96.63}, "sites": [["C", "2a", -0.0042, 0, 0.1895], ["C", "2a", 0.0384, 0.5124, 0.6189], ["C", "2a", 0.0321, 0.8062, 0.0808], ["C", "2a", 0.0599, 0.6638, 0.6729], ["C", "2a", 0.1719, 0.9354, 0.1338], ["C", "2a", 0.206, 0.0135, 0.4343], ["C", "2a", 0.2629, 0.6601, 0.4226], ["C", "2a", 0.3903, 0.4697, 0.1154], ["C", "2a", 0.387, 0.9186, 0.8271], ["C", "2a", 0.4568, 0.5393, 0.3109], ["C", "2a", 0.4586, 0.6858, 0.3673], ["C", "2a", 0.4601, 0.6163, 0.0662], ["H", "2a", -0.0351, 0.7034, 0.1146], ["H", "2a", 0.0159, 0.7812, 0.6414], ["H", "2a", 0.0563, 0.3959, 0.6527], ["H", "2a", 0.0657, 0.395, 0.7767], ["H", "2a", 0.0761, 0.6447, 0.3909], ["H", "2a", 0.1322, 0.3654, 0.9511], ["H", "2a", 0.1711, 0.5575, 0.8421], ["H", "2a", 0.1965, 0.5134, 0.5845], ["H", "2a", 0.2352, 0.0398, 0.0998], ["H", "2a", 0.2067, 0.1186, 0.4748], ["H", "2a", 0.2516, 0.6754, 0.7013], ["H", "2a", 0.2185, 0.9008, 0.8558], ["H", "2a", 0.2307, 0.5014, 0.1464], ["H", "2a", 0.2739, 0.53, 0.2765], ["H", "2a", 0.3032, 0.5449, 0.4563], ["H", "2a", 0.3326, 0.3606, 0.0791], ["H", "2a", 0.3375, 0.8787, 0.1664], ["H", "2a", 0.3652, 0.0324, 0.4015], ["H", "2a", 0.3559, 0.1989, 0.5998], ["H", "2a", 0.4105, 0.0731, 0.9737], ["H", "2a", 0.4222, 0.8034, 0.335], ["H", "2a", 0.4241, 0.7994, 0.7994], ["H", "2a", 0.443, 0.2127, 0.8971], ["H", "2a", 0.4941, 0.4199, 0.3416], ["S", "2a", 0.1524, 0.156, 0.2537], ["S", "2a", 0.2034, 0.7176, 0.0073], ["S", "2a", 0.2576, 0.8266, 0.4938], ["S", "2a", 0.302, 0.0741, 0.7522]], "relaxed_in": "r²SCAN+rVV10", "starting_structure": "a measured one from the Crystallography Open Database"}, "ground_state": {"method": "r²SCAN+rVV10", "program": "dft", "energy_above_hull_meV_per_atom": 67, "magnetic_order": "none"}, "notes_on_the_results": {"notes": ["Every transition is moved up by 1.00 eV, which makes the least direct gap 5.42 eV, as in HSE06. That is also its band gap.", "The transition across r²SCAN+rVV10's least direct gap, at a point near k = (0.5, 0.46, −0.52), is weak: its Kane energy 2|p|²/m is 0.05 eV, as a mean over polarisations. Several states lie at each end, and the Kane energy is summed over those at one end. The first transition at that point whose mean Kane energy is 1 eV or more lies 1.58 eV higher.", "Some polarisation reaches 1 per μm at 5.43 eV, and at 5.56 eV all of them do, a spread of 0.13 eV. The first polarisation lies at 45° from a and the last along b, 90° apart.", "Up to 12 eV, the mean ε₂, smoothed by 0.1 eV, has peaks of 3.1 at 8.5 eV and 3.7 at 11.5 eV.", "The remaining notes are on the crystal's structure and ground state.", "Its volume ends 7% smaller than in the measured structure from which it began. The calculation leaves out thermal and zero-point expansion."]}, "run_times": {"this_property": ["HSE06 single point with band energies (80 atoms, 8 k-points, bands at 5 k-points): 88 s on 32 vCPUs (Intel Xeon).", "r²SCAN+rVV10 single point with independent-particle optics (80 atoms, 24 k-points, 281 bands, k·p interpolation between the k-points): 1.9 min on 16 vCPUs (Intel Xeon).", "r²SCAN+rVV10 single point with independent-particle optics (80 atoms, 24 k-points, 1 k-point for the optics, 118 empty bands): 82 s on 16 vCPUs (Intel Xeon).", "Together these used 98 vCPU-minutes."]}}